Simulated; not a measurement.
{"formula": "TaNbV2O6", "space_group": "R3", "property": "lattice thermal conductivity", "of": {"temperature_K": 600}, "method": {"name": "the phonons' Boltzmann equation with three-phonon, four-phonon and isotope scattering but none by spins, and wave-like tunnelling between branches, on forces from r²SCAN+U", "program": "The DFT code, phono3py 4.13 and FourPhonon 1.3, with our own scripts for the force constants", "known_error": "Our test against measurement left out runs that failed such a check."}, "notes": ["Ta and Nb are ordered here on sites with like surroundings, over which a real sample may mix them at random. The conductivity is the ordered model's. Scattering by disorder is left out, so the disordered alloy's may be several times lower, above all where it mixes unlike masses.", "An element's sites are numbered in the order in which the structure lists them.", "Wavevectors q are in the reciprocal axes of the conventional cell.", "The values leave out spin–orbit coupling.", "The remaining notes are on the crystal's structure and ground state.", "r²SCAN+U can choose the wrong magnetic order, or give one to a crystal that really has none."], "caution": "Some of these results are doubtful; see the notes after them.", "structure": {"cell": {"a": 5.176, "c": 14.615}, "sites": [["Ta", "3a", 0, 0, 0], ["Nb", "3a", 0, 0, 0.4988], ["V", "3a", 0, 0, 0.3107], ["V", "3a", 0, 0, 0.8094], ["O", "9b", 0.0199, 0.3349, 0.069], ["O", "9b", 0.0344, 0.6759, 0.5749]], "relaxed_in": "r²SCAN+U (U = 1 eV on V)", "starting_structure": "a calculated one from the Alexandria database"}, "values": {"conductivity_W_per_m_K": null}, "ground_state": {"method": "r²SCAN+U", "program": "dft", "energy_above_hull_meV_per_atom": 92, "magnetic_order": "antiferromagnetic"}, "notes_on_the_results": {"notes": ["The conductivity isn't settled, since the fitted force constants miss the cubic forces by 27.7%, where the limit is 25%. That is a failure of the fit, which in a magnet or a metal can come of the electrons changing their state as the atoms move.", "The solution itself came to 5.13 W/(m K), as a mean over directions. That and the figures below may be far off, and count as no values. The force constants were fitted to the forces in 70 randomly displaced supercells, with Born charges found by perturbation theory with PBEsol+U, on the crystal as relaxed in that, with a U of 3.5 eV on Nb and 2.4 eV on V.", "By direction, the solution came to 4.73 W/(m K) in the plane of a and b, and 5.94 along c.", "The forces are those of the antiferromagnetic state that was calculated, at 0 K. Its spins or orbitals then have less symmetry than the crystal, so the fit averages the force constants over their domains, and misses the harmonic forces by 4.1%. Heat that the spins carry is left out, and so is their scattering of phonons. That scattering would lower the lattice's part, above all where the spins are disordered. In our test at 300 K, MnF₂, MnO and MnTe, and NiO and Fe₂O₃ with a U, came out at 0.7 to 1.4 times their measured conductivities, but Cr₂O₃ at 3.4 times.", "The heat capacity is 3.43 MJ/(m³ K). In displacements as large as classical thermal motion's, the cubic forces are 27% of the harmonic ones. The strongest bonds set that figure, which says little of a loosely held atom. Over all the modes, most of which carry little heat, the phonons' widths are on average 3.6% of their frequencies. Four-phonon collisions make 7% of the scattering of those that carry the heat.", "Half of the heat is carried by phonons below 66 cm⁻¹, and nine tenths below 165, in a spectrum that reaches 672 and whose widest gap runs from 370 to 431. Half is carried by free paths of over 27 nm, in modes that hold 0.65% of the heat capacity. Half is carried by phonons that are faster than 3.3 km/s, and half by those that live longer than 7.2 ps. These medians follow whichever modes still carry the heat, so more scattering can raise them.", "By frequency, in steps of 25 cm⁻¹ from zero, the shares of the heat are 5, 33, 22, 17, 9, 2, 2, 2 and 2%, with 5% above 225. By branch, counted from the lowest at each wavevector, the first 6 carry 33, 25, 31, 1, 1 and 1%, and the other 24 together 9%.", "These are the 8 modes with the largest shares of the heat on this mesh of 1,089 wavevectors, each with its number of equivalent wavevectors, its frequency, speed and lifetime, and their joint share: branch 3 at q = (1/11, 0, 0), ×6, 40 cm⁻¹, 6.0 km/s, 32 ps, 8.2%; branch 3 at q = (0, 0, 1/3), ×2, 46 cm⁻¹, 6.0 km/s, 31 ps, 3.4%; branch 1 at q = (1/11, 0, 0), ×6, 18 cm⁻¹, 3.3 km/s, 45 ps, 3.3%; branch 2 at q = (1/11, 0, 0), ×6, 29 cm⁻¹, 4.1 km/s, 25 ps, 2.9%; branch 1 at q = (0, 1/11, 1/3), ×6, 28 cm⁻¹, 3.3 km/s, 32 ps, 2.5%; branch 3 at q = (1/11, 0, 1/3), ×6, 66 cm⁻¹, 6.2 km/s, 9.1 ps, 2.4%; branch 3 at q = (0, 1/11, 1/3), ×6, 69 cm⁻¹, 6.5 km/s, 7.2 ps, 2.1%; branch 3 at q = (1/11, 1/11, 0), ×6, 69 cm⁻¹, 5.6 km/s, 10 ps, 1.9%. The modes nearest Γ also stand for the longer waves that the mesh misses, so their shares, and those of the lowest frequencies, depend on the mesh.", "It would be 7% higher without four-phonon scattering, the same with one isotope of each element, and the same by relaxation times. Tunnelling between modes gives 8% of it, or 0.40 W/(m K), which is left out of the shares of the heat above. Our own correction for the longest sound waves, which phono3py's mesh samples poorly, gives 13% of the conductivity. In grains of 100 nm, whose walls scatter every phonon, it is 3.72 W/(m K), or 73% as much. That includes 0.40 W/(m K) of tunnelling, which was calculated again with the walls' scattering added to the modes' widths. Of the heat in those grains, tunnelling aside, half is carried below 77 cm⁻¹ and nine tenths below 200, and the lowest three branches carry 83%. With tunnelling, the conductivity within such a grain is 3.43 W/(m K) along a, 3.43 along b and 4.28 along c. Tunnelling isn't calculated again for the mean values without four-phonon scattering and with one isotope of each element, but is held at 0.40 W/(m K).", "By the fitted force constants, the lowest optical mode at Γ is 154 cm⁻¹, moving the atoms mostly perpendicular to c, with 32% of its kinetic energy on Ta, 28% on V (18% on V2), 24% on Nb and 16% on O; and the lowest mode of the waves that double the cell, at q = (0, 1/2, 1), is 78 cm⁻¹, with 47% of its kinetic energy on Ta, 20% on V (11% on V2), 18% on Nb and 15% on O. A mode can be low because its atoms are heavy, so these shares needn't show which atom is held most loosely.", "A separate calculation of its harmonic spectrum, by frozen waves, found no imaginary mode at its own wavevectors.", "The remaining notes are on the crystal's structure and ground state.", "In its magnetic order, a distortion strains the crystal by up to 1.5% and shifts atoms by up to 0.05 Å, which is averaged out in the structure that is given.", "The crystal has moments on Nb, which has no U, and in our tests on such compounds the gap in r²SCAN+U was typically a third of HSE06's."]}, "run_times": {"this_property": ["Drawing of randomly displaced supercells: 2 s on 4 vCPUs (AMD EPYC).", "r²SCAN+U single point, 74 runs (spin-polarised): from 70 s (60 atoms, 3×3×3 k-mesh) to 11 min (100 atoms, 48 k-points) on 16 vCPUs, summing to 4.6 h.", "PBEsol+U single point, 4 runs (20 atoms, spin-polarised): from 17 s (24 k-points, light settings) to 32 s (48 k-points) on 4 vCPUs (AMD EPYC), summing to 91 s.", "PBEsol+U single point (20 atoms, 196 k-points, spin-polarised): 47 s on 16 vCPUs (AMD EPYC).", "PBEsol+U search for the lowest filling of the orbitals, 2 runs (20 atoms, 18 k-points, spin-polarised, light settings): 15 to 76 s each on 4 vCPUs (AMD EPYC).", "PBEsol+U relaxation (20 atoms, 48 k-points, spin-polarised, 7 steps): 23 s on 16 vCPUs (AMD EPYC).", "PBEsol+U single point with band energies, 3 runs (20 atoms, 196 k-points, spin-polarised): from 43 s (bands at 30 k-points) to 56 s (bands at 146 k-points) on 16 vCPUs (AMD EPYC), summing to 2.5 min.", "PBEsol+U DFPT permittivity and Born charges with their ground state (20 atoms, 108 k-points, further k-points of its own for the field's response, spin-polarised): 4.2 min on 16 vCPUs (AMD EPYC).", "phono3py and FourPhonon, phonon Boltzmann transport with three-phonon scattering and randomly sampled four-phonon processes, after a fit of force constants to given forces (10 atoms, 1,089 three-phonon q-points): 3.5 min on 16 vCPUs (AMD EPYC).", "Together these used 78 vCPU-hours."]}}